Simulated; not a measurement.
{"series": "Ge in place of P at the dislocations of GaP", "what_changes": "the dislocation", "about": "These values are gathered from the members' own records, and the series may have further members that aren't given here. A pair of members is compared in the methods that have both. The methods disagree on it if two put it in opposite orders, each by more than any stated margin, and it's otherwise too close to tell if one is within that margin. Signs are counted likewise. A percentage is null where the mean size is within the margin. Agreement between methods doesn't show that they're right.", "quantities": [{"quantity": "the binding energy at the best place found, with the Fermi level at mid-gap unless a note says otherwise, in eV (positive for attraction)", "methods_and_checks": ["Plane-wave PAW DFT, on periodic arrays of dislocations 1 to 4 nm apart. r²SCAN relaxed the structures, and the other methods are single points. This kind of calculation missed its small check against measurements. In Si, r²SCAN binds neutral O 44% and neutral B 90% more strongly than measured, and neutral Au 53% more weakly, though measurements average over sites. A weaker check of sites, mostly against images of nitride alloys, passed with 9 of 10: in eight cases in GaN, AlN and diamond (four from one experiment) r²SCAN puts the solute on the observed side of the core, as its size alone would, and in GaN it picks the dislocation that gathers more Al, but not the one that gathers more Mg. Binding energies in other hosts, and the charge levels, are unchecked."], "members": [{"member": "90° Shockley partial (Ga core; double period)", "note": "Its charge is +1 at the core and −1 in the perfect crystal. Its record lists doubts."}, {"member": "90° Shockley partial (P core; double period)", "note": "Its charge is −1 at the core and −1 in the perfect crystal. In r²SCAN the clean cell would itself take up charge at that Fermi level, so the neutral line isn't the true reference there. Its record lists other doubts.", "r²SCAN": 1.18, "HSE06": 1.23, "dielectric-dependent r²SCAN hybrid": 1.22}, {"member": "30° Shockley partial (Ga core)", "note": "Its charge is −1 at the core and −1 in the perfect crystal. Its record lists doubts.", "HSE06": 0.2}, {"member": "30° Shockley partial (P core)", "note": "Its charge is −1 at the core and −1 in the perfect crystal. Its record lists doubts.", "r²SCAN": 0.79, "HSE06": 0.81, "dielectric-dependent r²SCAN hybrid": 0.82}, {"member": "perfect 60° dislocation (Ga core)", "note": "Its charge is −1 at the core and −1 in the perfect crystal. Its record lists doubts.", "r²SCAN": 0.86, "HSE06": 0.91, "dielectric-dependent r²SCAN hybrid": 0.88}, {"member": "perfect 60° dislocation (P core)", "note": "Its charge is +1 at the core and −1 in the perfect crystal. Its record lists doubts.", "r²SCAN": 0.66, "HSE06": 0.93, "dielectric-dependent r²SCAN hybrid": 0.78}, {"member": "Lomer edge dislocation (Ga core)", "note": "Its charge is −1 at the core and −1 in the perfect crystal. Its record lists doubts."}, {"member": "Lomer edge dislocation (P core)", "note": "Its charge is −1 at the core and −1 in the perfect crystal. Its record lists doubts.", "r²SCAN": 0.9, "HSE06": 0.93, "dielectric-dependent r²SCAN hybrid": 0.93}, {"member": "perfect screw dislocation (glide set)", "note": "Its charge is −1 at the core and −1 in the perfect crystal.", "r²SCAN": 0.7, "HSE06": 0.73}]}]}